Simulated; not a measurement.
{"material": "amorphous Zn₃₆In₂₄Sn₂₂Mg₁₈ oxide", "nominal_atomic_percent": {"In": 10.26, "Mg": 7.69, "O": 57.26, "Sn": 9.4, "Zn": 15.38}, "how_its_cells_were_made": "The learned potential PET-MAD-S 1.6 cooled 6 melts of about 98 atoms (starting temperature 3200 to 3900 K) at 70 to 230 K/ps, with its pressure corrected to DFT's, to 45% of their starting temperature, and then to 300 K in a few ps. VASP, in r²SCAN+rVV10 without spin, then relaxed each glass's atoms and volume at 0 K. Springs kept the hot anions from pairing. So fast a quench leaves more disorder than a real glass has, and the composition may really crystallise or unmix.", "cell": "Number 1 of 6. One cell's values scatter about the glass's.", "atoms_in_the_cell": {"In": 10, "Mg": 8, "O": 56, "Sn": 9, "Zn": 15}, "structure": {"method": "A learned potential's quench, last relaxed in r²SCAN+rVV10 by our DFT code.", "cubic_cell_side_angstrom": 10.655, "positions_angstrom": {"In": [[1.55, 4.06, 5.86], [3.86, 5.82, 2.38], [6.2, 7.09, 5.09], [4.71, 9.79, 4.85], [7.02, 4.9, 7.11], [9.45, 3.13, 0.84], [6.78, 2.29, 9.51], [10.11, 8.6, 3.23], [3.23, 1.66, 3.76], [6.98, 10.39, 7.29]], "Mg": [[4.36, 7.9, 7.78], [9.5, 2.46, 7.04], [5.0, 1.91, 6.5], [1.47, 3.93, 2.76], [6.09, 5.55, 10.11], [6.05, 4.02, 2.49], [2.0, 1.17, 6.91], [2.61, 9.1, 2.52]], "O": [[6.34, 0.62, 5.47], [8.25, 1.34, 0.2], [10.56, 5.12, 5.03], [6.4, 3.3, 5.9], [5.77, 3.99, 8.66], [0.22, 7.88, 5.09], [2.25, 5.07, 1.29], [8.01, 6.05, 5.46], [7.73, 9.34, 8.91], [7.41, 6.28, 8.71], [2.12, 10.0, 0.62], [10.11, 6.8, 8.01], [2.48, 0.59, 8.7], [9.58, 6.84, 10.63], [1.07, 7.47, 2.38], [9.12, 2.15, 5.15], [10.58, 9.7, 9.1], [6.46, 7.23, 0.54], [8.72, 6.99, 2.96], [2.94, 8.47, 4.52], [2.41, 2.34, 1.79], [5.65, 8.74, 6.55], [2.24, 5.51, 7.19], [9.01, 10.32, 3.8], [1.72, 7.41, 10.06], [5.03, 4.65, 1.0], [1.32, 2.53, 4.29], [6.15, 8.66, 3.82], [4.91, 2.89, 3.68], [0.78, 2.7, 7.29], [6.92, 1.41, 2.68], [7.83, 3.79, 3.23], [10.32, 4.67, 2.15], [5.11, 5.83, 6.49], [5.52, 5.65, 3.65], [8.31, 1.33, 8.08], [7.91, 4.1, 10.47], [1.13, 10.48, 3.06], [9.33, 9.25, 1.3], [3.54, 0.74, 5.67], [10.03, 1.62, 2.26], [4.03, 10.58, 2.92], [5.04, 1.76, 0.14], [4.36, 9.12, 9.49], [2.99, 3.57, 9.37], [2.6, 5.09, 4.08], [5.59, 1.05, 8.17], [3.87, 7.78, 1.71], [0.23, 1.82, 10.37], [6.51, 9.9, 1.14], [3.61, 3.36, 6.46], [0.12, 4.58, 10.09], [0.63, 0.15, 5.93], [2.35, 8.48, 7.59], [8.92, 4.17, 7.63], [4.4, 6.36, 9.1]], "Sn": [[0.69, 6.2, 0.8], [10.52, 0.98, 4.29], [9.11, 5.35, 9.21], [1.87, 9.47, 9.33], [3.92, 4.69, 8.02], [8.22, 0.13, 1.87], [7.21, 2.16, 4.49], [1.1, 0.9, 1.28], [9.06, 5.22, 3.75]], "Zn": [[5.28, 0.69, 1.69], [9.41, 0.49, 9.45], [5.74, 8.28, 2.05], [1.75, 6.85, 4.3], [1.6, 9.14, 5.84], [1.37, 6.82, 8.19], [8.23, 7.55, 1.15], [9.8, 6.63, 6.15], [9.3, 8.26, 9.07], [4.64, 4.41, 5.01], [4.25, 0.54, 9.45], [6.28, 8.88, 10.06], [3.71, 7.45, 10.5], [3.73, 3.29, 0.45], [1.18, 3.1, 9.16]]}}, "density": {"method": "The volume that VASP's r²SCAN+rVV10 gave after the learned potential's quench.", "known_error": "It was 4% from the measured density (root mean square) in 45 oxide glasses and dense films.", "g_per_cm3": 5.89}, "thermal_conductivity": {"method": "Calculated by the harmonic theory of Allen and Feldman, in r²SCAN+rVV10 without spin, by our plane-wave PAW DFT code. That relaxed the cell's atoms again at its volume, to 0.003 eV/Å, and found its force constants by perturbation theory, at 500 eV and Γ. They were interpolated to 4×4×4 wavevectors, with the long-ranged forces of the Born charges. A mode's diffusivity sums its couplings to the others by the heat flux, and we gave that sum's delta function a Gaussian's standard deviation of 1.1 meV, which is four spacings of the lower half of the modes. The modes have Bose–Einstein statistics, and the structure is frozen at every temperature. Anharmonicity, the long free paths of sound waves, any electrons' heat and a film's interfaces are left out.", "known_error": "It usually reads low, and it failed its check on films. For about 55 bulk oxide glasses at room temperature, it gave a median 0.8 of the measured value, and 0.65 to 1.1 for eight in ten. About a quarter of those were measured as diffusivities, which we multiplied by our own heat capacities. For 19 oxide and nitride films the median was 0.8 too, but that range was 0.5 to 1.6, and it predicted the changes between one laboratory's films no better than assuming none. In–Zn and In–Ga–Zn oxides read 0.45 to 0.75, and no oxide of Hf or Zr could be checked. Other temperatures are nearly unchecked, and the cold values can be much lower still, as Si₃N₄'s was at 100 K.", "at_300_k_w_per_m_k": 0.771, "along_x_y_and_z_at_300_k_w_per_m_k": [0.765, 0.766, 0.782], "by_temperature_w_per_m_k": {"100 K": 0.423, "150 K": 0.562, "200 K": 0.659, "250 K": 0.725, "300 K": 0.771, "400 K": 0.826, "500 K": 0.855, "600 K": 0.873}}, "dielectric_response": {"method": "Perturbation theory in r²SCAN+rVV10 by our DFT code, on a shifted 2×2×2 mesh, with the ions' part from the harmonic modes at Γ. One soft mode can dominate that part in a cell.", "known_error": "These weren't themselves checked against measurements. In 356 oxide cells both constants were a median 2% above those of a method in VASP, whose static constant erred by about 25% against measured oxides. That one was 1.6 to 1.8 times too high for five of nine films with much La or Zr, and only 0.4 to 0.6 of the four highest measured constants, those of Nb₂O₅, SrTa₂O₆, LaLuO₃ and a bismuth borate.", "electronic_dielectric_constant": 4.03, "static_dielectric_constant": 13.0, "mean_born_charges_e": {"In": 3.18, "Mg": 2.06, "O": -2.06, "Sn": 3.91, "Zn": 2.11}}, "notes_on_the_results": {"remarks": ["1 of the 6 melts showed Bragg peaks at first, and ended amorphous only when cooled again, faster."]}, "run_times": ["r²SCAN+rVV10 relaxation, perturbation theory with a field and Allen–Feldman sums in our DFT code (98 atoms): 633 s on 16 vCPUs (AMD EPYC)."]}